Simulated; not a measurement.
{"formula": "La2MgS4", "space_group": "I-42d", "property": "electric field gradients and quadrupole couplings", "method": {"name": "r²SCAN", "program": "dft", "known_error": "In our tests on 74 crystals, 83 quadrupole couplings of various elements lay typically 10% from the measured ones, and within 25% four times in five, though small ones can be far off."}, "notes": ["The gradients are for atoms at rest. Vzz is the tensor's principal value of largest size. A coupling is the size of eQVzz/h, for the isotope's tabulated quadrupole moment Q (Stone, IAEA, INDC(NDS)-0833, 2021).", "The remaining notes are on the crystal's structure and ground state.", "The gap in r²SCAN is typically 20 to 30% too narrow, by our tests."], "caution": "Some of these results are doubtful; see the notes after them.", "values": {"sites": {"La": {"Vzz_1e21_V_per_m2": 11.9, "asymmetry": 0.63, "Vzz_axis": "at right angles to c", "isotope": "139La", "quadrupole_coupling_size_MHz": 59.4, "highest_NQR_line_MHz": 12.2}, "Mg": {"Vzz_1e21_V_per_m2": 2.23, "asymmetry": 0.0, "isotope": "25Mg", "quadrupole_coupling_size_MHz": 10.8, "highest_NQR_line_MHz": 3.23}, "S": {"Vzz_1e21_V_per_m2": -3.91, "asymmetry": 0.91, "isotope": "33S", "quadrupole_coupling_size_MHz": 6.56, "highest_NQR_line_MHz": 3.7}}}, "structure": {"cell": {"a": 8.473, "c": 9.023}, "sites": [["La", "8d", 0.3637, 0.25, 0.125], ["Mg", "4a", 0, 0, 0], ["S", "16e", 0.0673, 0.2044, 0.3103]], "relaxed_in": "r²SCAN", "starting_structure": "a calculated one from the Alexandria database"}, "ground_state": {"method": "r²SCAN", "program": "dft", "energy_above_hull_meV_per_atom": 99, "magnetic_order": "none"}, "notes_on_the_results": {"notes": ["Where the asymmetry is near 1, Vzz's sign and axis say little.", "The remaining notes are on the crystal's structure and ground state.", "Another structure of this formula, one from the Materials Project in space group Pnma, lies 31 meV per atom below the crystal."]}, "run_times": {"this_property": ["r²SCAN single point with electric field gradients (14 atoms, 5×5×5 k-mesh): 11 s on 4 vCPUs (AMD EPYC)."]}}